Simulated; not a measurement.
{"what": "Modifying a surface, as before an etch: N replaced by 2 O, on bare ZrN(100)", "coverage": "2 exchanges in the cell, which is 2.4 per nm², or 1/4 for each (1×1) cell of the unreconstructed face", "series": "The coverage changes, through 1, 2, 4, 6 and 8 in the cell.", "method": "Plane-wave PAW DFT in our DFT code, with a smooth cutoff centred on 570 eV, a shifted 4×4 mesh, a dipole correction, and Gaussian smearing of 0.2 eV, extrapolated to zero. Slabs and gases were relaxed in r²SCAN+rVV10. RPBE and rev-vdW-DF2 are single points on the r²SCAN+rVV10 structures and lattice, and of those only rev-vdW-DF2 has dispersion. The cell keeps the untreated lattice, so a modified layer can be strained. Energies have no zero-point, thermal or spin–orbit terms, and none is a barrier. Each slab's energy had a search for lower electronic states, spin-polarised ones included. Each gas is the lowest of a few shapes, in each functional's own lowest spin, which needn't be the measured ground state.", "starting_surface": "Zr₃₂N₃₂, over 83.8 Å². The slab was cut from the bulk crystal, with 4 atomic layers. The lowest 2 are held at the bulk's places.", "search": "Basin hopping with short anneals, on the learned potentials PET-MAD-XS and PET-MAD-S (1.6), which have no spin, tried 6,192 structures, with the added atoms on the surface, in its bonds and beneath it. From the lowest, 200 more were tried on another learned potential. The lowest structures on like materials and at a neighbouring coverage (after a further search) were also tried here, first on a learned potential. The surface's own atoms could move, but none was added or lost beyond the exchange, which fixes only the net composition. A structure didn't count if a molecule had come off, if two like added atoms had bonded, if one lay among the held atoms, or if it stood over 6 Å above the starting top. DFT calculated 18 of them and relaxed 5, with PET-MAD-S choosing the optimiser's steps. DFT ranked them without spin, apart from the few that had a search for lower states, and then tried 10 of the others again with spin. The lowest in this cell needn't be the real surface's form, nor one that it can reach.", "known_errors": "This surface's values haven't been checked against measurements. On elemental metals, r²SCAN+rVV10 overbound 14 measured adatoms by a mean 12% of their bonds (0.41 eV), and RPBE erred by 5%. Against nine measured enthalpies of reactions among main-group gases, the bare electronic energies were off by a mean 2% (0.16 eV) in r²SCAN+rVV10, 8% in RPBE, 5% in rev-vdW-DF2 and 2% in HSE06. Against four of tungsten's fluorides, which also lack spin–orbit coupling, r²SCAN+rVV10 overbound by a mean 7% (0.9 eV). Removal energies haven't been checked against measurements, and aren't etch rates. They can jump by several eV between coverages, with how well the hole heals. Of about 1,600 whose remaining atoms another calculation also reached, a fifth were over 10% lower with the rest in its lowest known form. RPBE's removal energies can be far below the others'. In one test each on Si, TiN and HfO₂, relaxing the slabs in RPBE at its own volume raised them by 1, 5 and 19% (up to 0.65 eV), which closed under a fifth of that difference. A second search, twice as hard and from another seed, ended over 0.05 eV a cell above or below the first in 3 of 78 plain overlayers, and in 33 of 76 rebuilt layers. Those 33 differed by a median 3% of the mean reaction energy (0.04 eV), and four by over 10%. On the same structures and one k-point, VASP differed from our DFT code by a mean 0.7% in both 173 reaction energies (0.01 eV) and 100 removal energies (0.03 eV). Lower structures can still have been missed. A rebuilt layer's shift of levels depends on the structure that its search ended in, which all the methods share. In 76 such layers a second search moved it by a mean 22% (0.24 eV) in r²SCAN+rVV10, and by up to 2 eV, with a change of sign. It moved 78 plain overlayers' shifts by a mean 4%, and seven of those by 0.05 to 0.5 eV.", "lowest_structure_in_r²SCAN+rVV10": "Back bonds broken in the cell, besides those of the atoms that were exchanged: 2. Added atoms that lie beneath a neighbour: 0. Atoms other than H, N, O, S and halogens that lie over 1.2 Å from the starting places that they best match: 1 Zr (up to 1.2 Å).", "reaction_energies_eV (negative is downhill)": [{"reaction": "N(surface) + 2 H₂O(g) → 2 O(surface) + NH₃(g) + 1/2 H₂(g)", "mean_from_the_starting_surface": {"r²SCAN+rVV10": -2.13, "RPBE": -1.59, "rev-vdW-DF2": -1.84}, "methods_on_its_sign": "they agree", "mean_from_1_to_2_in_the_cell": {"r²SCAN+rVV10": -2.35, "RPBE": -1.92, "rev-vdW-DF2": -2.04}}, {"reaction": "N(surface) + O₂(g) → 2 O(surface) + 1/2 N₂(g)", "mean_from_the_starting_surface": {"r²SCAN+rVV10": -6.1, "RPBE": -5.51, "rev-vdW-DF2": -5.85}, "methods_on_its_sign": "they agree"}], "taking_off_an_atom": {"about": "The energy to take one atom of the surface into the gas, alone or with ligands from within 5 Å. PET-MAD-S ranked up to 12 unlike atoms that have enough within that reach, mostly with only their own and the nearest others, and DFT relaxed what the easiest of those left behind. That had no further search, so each value is an upper bound on its reaction's energy in this cell. A lone atom was taken from a modified site. Bonds and moves are net changes, since a like atom can drop into the hole. Only these products were tried.", "from_this_surface": [{"leaves_as": "Zr(g)", "its_unpaired_electrons_in_r²SCAN+rVV10": 4, "energy_eV": {"r²SCAN+rVV10": 7.79, "RPBE": 7.15, "rev-vdW-DF2": 8.39}, "methods_on_the_sign": "they agree", "bonds_cut": {"Zr–N": 3, "Zr–O": 2}, "atoms_tried": 4, "largest_move_of_the_rest_Å": 0.38}, {"leaves_as": "ZrO₂(g)", "its_unpaired_electrons_in_r²SCAN+rVV10": 0, "energy_eV": {"r²SCAN+rVV10": 7.06, "RPBE": 5.11, "rev-vdW-DF2": 6.46}, "methods_on_the_sign": "they agree", "bonds_cut": {"Zr–N": 1, "Zr–O": 2}, "its_ligands": "It had 2 of its 2 ligands already.", "atoms_tried": 6, "largest_move_of_the_rest_Å": 0.25}, {"leaves_as": "NO(g)", "its_unpaired_electrons_in_r²SCAN+rVV10": 1, "energy_eV": {"r²SCAN+rVV10": 8.69, "RPBE": 7.23, "rev-vdW-DF2": 8.01}, "methods_on_the_sign": "they agree", "bonds_cut": {"Zr–N": 5, "Zr–O": 2}, "net_bonds_gained_by_the_rest": {"Zr–N": 2, "Zr–O": 1}, "its_ligands": "It had none of its 1 ligand, and took 1 from other atoms.", "atoms_tried": 5, "largest_move_of_the_rest_Å": 1.02}], "from_the_starting_surface": [{"leaves_as": "Zr(g)", "its_unpaired_electrons_in_r²SCAN+rVV10": 4, "energy_eV": {"r²SCAN+rVV10": 8.88, "RPBE": 8.31, "rev-vdW-DF2": 9.48}, "methods_on_the_sign": "they agree", "bonds_cut": {"Zr–N": 5}, "atoms_tried": 1, "largest_move_of_the_rest_Å": 0.18}]}, "the_modified_layer": {"about": "All in r²SCAN+rVV10, as means over each group. For the surface's own atoms, two numbers are the values before and after the modification. Bonds are judged by distance. A back bond joins two of the starting surface's atoms, other than H and terminal groups, and counts as broken once it's 25% longer or another atom has gone into it. ICOHP (more negative for a stronger covalent bond, and not a bond energy) and the bond order ICOBI come from our DFT code's own, still provisional projection, and compare only between bonds of the same elements. Bader's charges are left out where their basins are in doubt. Löwdin's depend on the projection, and show only trends.", "added_atoms": [{"atoms": "2 O, bonded to 4 Zr", "height_over_those_Å": 0.44, "Bader_charge_e": -1.44, "Löwdin_charge_e": -0.76, "O–Zr": {"length_Å": 2.285, "range_Å": [2.15, 2.5], "ICOHP_eV": -3.09, "ICOBI": 0.39}}, {"atoms": "2 O, bonded to 2 Zr", "height_over_those_Å": 1.25, "Bader_charge_e": -1.23, "Löwdin_charge_e": -0.67, "O–Zr": {"length_Å": 2.004, "range_Å": [1.94, 2.07], "ICOHP_eV": -6.18, "ICOBI": 0.93}}], "lowest_and_highest_added_atom_over_the_starting_top_Å": [-0.22, 1.73], "mean_distance_to_the_nearest_like_added_atom_Å": {"O": 2.62}, "the_surface's_atoms": [{"atoms": "4 Zr, bonded to 1 O of the added atoms", "rise_Å": -0.03, "Bader_charge_e": [1.95, 2.01], "change_of_Löwdin_charge_e": 0.07, "back_bonds_an_atom": {"before": 5.5, "kept": 4.5, "lost_in_the_exchange": 1.0}, "kept_back_bonds": {"to": "N", "length_Å": [2.277, 2.261], "ICOHP_eV": [-3.42, -3.65], "ICOBI": [0.499, 0.545]}}, {"atoms": "4 Zr, bonded to 2 O of the added atoms", "rise_Å": 0.37, "Bader_charge_e": [1.99, 2.25], "change_of_Löwdin_charge_e": 0.25, "back_bonds_an_atom": {"before": 5.0, "kept": 3.0, "broken": 0.5, "lost_in_the_exchange": 1.5}, "kept_back_bonds": {"to": "N", "length_Å": [2.261, 2.237], "ICOHP_eV": [-3.71, -3.93], "ICOBI": [0.588, 0.619]}}], "broken_back_bonds_in_the_cell": 2}, "levels_eV": {"work_function_before_and_after": {"r²SCAN+rVV10": [2.29, 3.2], "RPBE": [2.13, 3.05], "rev-vdW-DF2": [2.72, 3.56]}, "its_change": {"r²SCAN+rVV10": 0.91, "RPBE": 0.92, "rev-vdW-DF2": 0.84}}, "other_structures": {"others_that_r²SCAN+rVV10_relaxed_to_within_0.01_to_0.2_eV_a_cell": 0, "some_with_other_sites_or_bonds (which needn't be the next lowest)": [{"r²SCAN+rVV10_energy_above_this_one_eV_a_cell": 0.36, "added_atoms": "2 O bonded to 2 Zr; 2 O bonded to 5 Zr. Broken bonds of the surface's own: 0."}]}, "structure": {"about": "Relaxed in r²SCAN+rVV10, in Cartesian Å, and without its 32 deepest atoms.", "cell": [[9.154, 0.0, 0.0], [0.0, 9.154, 0.0], [0.0, 0.0, 26.0]], "added": ["O 6.00 1.55 10.65", "O 6.00 7.60 10.65", "O 4.48 2.43 8.70", "O 4.48 6.73 8.70"], "others": ["Zr 5.19 0.00 9.81", "Zr 6.96 6.84 8.99", "Zr 6.96 2.32 8.99", "N 9.15 6.87 8.97", "N 9.15 2.28 8.97", "N 2.33 0.00 8.95", "N 2.33 4.58 8.93", "N 6.81 4.58 8.90", "Zr 0.04 4.58 8.77", "Zr 2.19 6.91 8.77", "Zr 2.19 2.24 8.77", "Zr 0.03 0.00 8.76", "Zr 4.52 4.58 8.75", "N 6.92 0.00 8.69", "N 6.86 6.86 6.70", "N 6.86 2.29 6.70", "N 4.57 4.58 6.64", "N 9.15 0.00 6.61", "N 2.30 6.87 6.61", "N 2.30 2.29 6.61", "Zr 2.35 0.00 6.61", "N 4.58 0.00 6.60", "N 9.14 4.58 6.58", "Zr 9.14 6.87 6.58", "Zr 2.28 4.58 6.58", "Zr 9.14 2.28 6.58", "Zr 6.86 4.58 6.57", "Zr 6.81 0.00 6.54", "Zr 4.58 6.93 6.52", "Zr 4.58 2.22 6.52"]}, "run_times": ["r²SCAN+rVV10 relaxation of the starting surface in our DFT code, with other functionals' single points (64 atoms): 1,320 s on 16 vCPUs (AMD EPYC).", "r²SCAN+rVV10 relaxations of a gas in our DFT code, with other functionals' single points, 8 runs (1 to 4 atoms): 29 to 800 s each on 8 vCPUs (AMD EPYC, AMD EPYC 9755, Intel Xeon).", "relaxations with the treatment undone, on the learned potential PET-MAD-S (1.6): 49 s on 32 vCPUs (Intel Xeon 6975P-C).", "r²SCAN+rVV10 relaxations of the surfaces that products leave behind, in our DFT code, with other functionals' single points, 2 runs (63 to 64 atoms): 654 to 2,034 s each on 32 vCPUs (AMD EPYC, Intel Xeon).", "basin hopping on the learned potentials PET-MAD-XS and PET-MAD-S (1.6), 3 runs (66 atoms): 627 to 689 s each on 16 vCPUs (AMD EPYC, Intel Xeon).", "random changes to structures, with no calculation: 6 s on 4 vCPUs (Intel Xeon).", "relaxations with a learned potential, and not DFT, 3 runs (66 atoms): 1 to 22 s each on one shared H100.", "r²SCAN+rVV10 relaxations of a coverage's candidates in our DFT code, with other functionals' single points, 2 runs (66 atoms): 1,569 to 2,667 s each on 32 vCPUs (AMD EPYC)."]}